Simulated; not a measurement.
{"formula": "C5H8BF3N2", "space_group": "P2_1/m", "property": "lattice thermal conductivity", "of": {"temperature_K": 600}, "method": {"name": "the phonons' Boltzmann equation by relaxation times, with three-phonon and isotope scattering, and wave-like tunnelling between branches, on forces from r²SCAN+rVV10", "program": "The DFT code and phono3py 4.13, with our own scripts for the force constants", "known_error": "In our tests near 300 K, some in PBEsol, crystals that were too anharmonic for this method or had imaginary modes came out at 0.3 to 4 times the measured value."}, "notes": ["Hydrogen's zero-point motion is large, and its effect on the force constants is left out. An element's sites are numbered in the order in which the structure lists them.", "Wavevectors q are in the reciprocal axes of the conventional cell.", "The remaining notes are on the crystal's structure and ground state.", "In a crystal of molecules, the gap in r²SCAN+rVV10 was typically 35 to 45% narrower than by G₀W₀ in our tests."], "caution": "Some of these results are doubtful; see the notes after them.", "values": {"conductivity_W_per_m_K": null}, "structure": {"cell": {"a": 7.045, "b": 6.638, "c": 7.396, "beta": 104.91}, "sites": [["C", "2e", 0.0621, 0.25, 0.4021], ["C", "2e", 0.2166, 0.25, 0.5558], ["C", "2e", 0.261, 0.25, 0.9023], ["C", "2e", 0.6954, 0.25, 0.3457], ["C", "2e", 0.9424, 0.25, 0.6542], ["H", "2e", 0.0558, 0.25, 0.2553], ["H", "2e", 0.3725, 0.25, 0.5707], ["H", "2e", 0.4137, 0.25, 0.8965], ["H", "2e", 0.7047, 0.25, 0.2012], ["H", "4f", 0.2311, 0.1161, 0.9753], ["H", "4f", 0.3825, 0.6163, 0.6276], ["B", "2e", 0.7829, 0.25, 0.7791], ["N", "2e", 0.14, 0.25, 0.7093], ["N", "2e", 0.8952, 0.25, 0.4657], ["F", "2e", 0.8776, 0.25, 0.9705], ["F", "4f", 0.3375, 0.5781, 0.2638]], "relaxed_in": "r²SCAN+rVV10", "starting_structure": "a measured one from the Crystallography Open Database"}, "ground_state": {"method": "r²SCAN+rVV10", "program": "dft", "energy_above_hull_meV_per_atom": 183, "magnetic_order": "none"}, "notes_on_the_results": {"notes": ["The conductivity isn't settled, since the fitted force constants give imaginary phonons, among them one of 6i cm⁻¹ at q = (1/6, 0, 0) (in the Brillouin zone of P2_1/m), moving the atoms mostly along b, with 38% of its kinetic energy on C (12% on C4), 34% on F (23% on F2 and 11% on F1), 12% on H and 11% on N, which may be the fit's error or a real instability.", "With the imaginary modes simply left out, phono3py gives 2.7 W/(m K) at 600 K, as a mean over directions, with principal values from 1.6 to 3.3. That is by relaxation times and tunnelling, and without four-phonon scattering. It may be far off, and counts as no value. In our test in DFT, five real crystals with modes of up to 110i cm⁻¹ came out at 0.3 to 1.9 times their measured conductivities.", "Its harmonic spectrum, by frozen waves, leaves it unsettled whether any mode is imaginary. The lowest came out at 13i cm⁻¹ at q = (1/5, 0, 0).", "The remaining notes are on the crystal's structure and ground state.", "Its volume ends 6% smaller than in the measured structure from which it began. The calculation leaves out thermal and zero-point expansion."]}, "run_times": {"this_property": ["Drawing of randomly displaced supercells: 6 s on 4 vCPUs (AMD EPYC).", "r²SCAN+rVV10 single point, 74 runs: from 5 s (114 atoms, 4 k-points) to 42 s (190 atoms, 2×2×2 k-mesh) on 16 vCPUs, summing to 20 min.", "r²SCAN DFPT permittivity and Born charges with their ground state (38 atoms, 30 k-points, further k-points of its own for the field's response): 20 s on 16 vCPUs (Intel Xeon).", "phono3py, harmonic phonons, after a fit of force constants to given forces (38 atoms, 125 q-points): 8.3 min on 16 vCPUs (AMD EPYC).", "phono3py, phonon Boltzmann transport by relaxation times with three-phonon scattering, after a fit of force constants to given forces (38 atoms, 125 q-points): 12 min on 16 vCPUs (AMD EPYC).", "Together these used 11 vCPU-hours."]}}